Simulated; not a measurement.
{"formula": "C19H17N", "space_group": "P2_1", "property": "orbital make-up of the electronic states", "method": {"name": "r²SCAN+rVV10, with Löwdin's projections of the states", "program": "our DFT code", "known_error": "In our tests on 61 crystals, our DFT code and VASP agreed within 0.05 eV on a centre and 1 point on a share nine times in ten, but another choice of orbitals often changes a share by 10 to 60% of itself, and typically moves a centre by 0.1 eV, or by 0.3 for an early metal's d and 0.7 for a metal's p."}, "notes": ["Our DFT code projects the states on free atoms' orbitals, made orthogonal by Löwdin's method, and our own script averages over energy, so counts and shares are approximate.", "A shell's centre is the mean energy of the middle 80% of its filled states, over all its element's atoms, and its marks are the means around their 10% and 90% points. Its count includes its share of the bonds, so a formally empty shell has one too.", "Energies are from the valence-band top, and states are counted down to −12 eV. A shell may have gaps between its marks, so its centre is a mean and needn't be a level. Weight in a distant band can pull a mark far out, and the centre too.", "The shares of the highest filled and the lowest empty state are means over any states that are degenerate with them. Those within 0.3 eV can differ, since a flatter band nearby can outweigh that state.", "The rest of the states lies in shells that aren't named, such as most elements' outer s, or in no orbital, as between the atoms.", "The remaining notes are on the crystal's structure and ground state.", "In a crystal of molecules, the gap in r²SCAN+rVV10 was typically 35 to 45% narrower than by G₀W₀ in our tests."], "caution": "Some of these results are doubtful; see the notes after them.", "values": {"filled_shells": {"C 2p": {"electrons_per_atom": 2.9, "centre_eV": -4.8, "lower_mark_eV": -9.4, "upper_mark_eV": -1.2}, "H 1s": {"electrons_per_atom": 0.7, "centre_eV": -5.72, "lower_mark_eV": -10.0, "upper_mark_eV": -2.9}, "N 2p": {"electrons_per_atom": 3.6, "centre_eV": -3.29, "lower_mark_eV": -8.6, "upper_mark_eV": -0.8}}, "shares_within_0.3_eV_of_the_valence_band_top_percent": {"C 2p": 97, "H 1s": 1, "N 2p": 1, "the rest": 1}, "shares_within_0.3_eV_of_the_conduction_band_bottom_percent": {"C 2p": 75, "N 2p": 19, "H 1s": 1, "the rest": 5}, "shares_of_the_highest_filled_state_percent": {"C 2p": 98, "H 1s": 1, "the rest": 1}, "shares_of_the_lowest_empty_state_percent": {"C 2p": 69, "N 2p": 24, "H 1s": 2, "the rest": 6}}, "structure": {"cell": {"a": 7.96, "b": 7.621, "c": 11.265, "beta": 97.21}, "sites": [["C", "2a", 0.0474, 0, 0.3981], ["C", "2a", 0.0558, 0.8514, 0.321], ["C", "2a", 0.0954, 0.2982, 0.75], ["C", "2a", 0.1088, 0.588, 0.6002], ["C", "2a", 0.1069, 0.9124, -0.0002], ["C", "2a", 0.1521, 0.8532, 0.8911], ["C", "2a", 0.1729, 0.4415, 0.3157], ["C", "2a", 0.1943, 0.0543, 0.473], ["C", "2a", 0.2145, 0.7645, 0.3193], ["C", "2a", 0.2456, 0.3856, 0.7454], ["C", "2a", 0.2165, 0.0208, 0.0726], ["C", "2a", 0.2253, 0.6, 0.2452], ["C", "2a", 0.2527, 0.5316, 0.6695], ["C", "2a", 0.3028, 0.9074, 0.8533], ["C", "2a", 0.3449, 0.9683, 0.4694], ["C", "2a", 0.3549, 0.8255, 0.3913], ["C", "2a", 0.3713, 0.0688, 0.0374], ["C", "2a", 0.4145, 0.0149, 0.9265], ["C", "2a", 0.422, 0.5651, 0.1104], ["H", "2a", -0.0122, 0.8718, 0.0286], ["H", "2a", 0.0432, 0.4549, 0.3366], ["H", "2a", 0.0702, 0.7642, 0.8357], ["H", "2a", 0.0944, 0.1852, 0.8081], ["H", "2a", 0.113, 0.7003, 0.5415], ["H", "2a", 0.1394, 0.6123, 0.1613], ["H", "2a", 0.1831, 0.3211, 0.2647], ["H", "2a", 0.1832, 0.0639, 0.1583], ["H", "2a", 0.1853, 0.1642, 0.5332], ["H", "2a", 0.257, 0.4301, 0.3996], ["H", "2a", 0.3597, 0.3403, 0.7993], ["H", "2a", 0.3376, 0.8658, 0.7677], ["H", "2a", 0.3723, 0.598, 0.6653], ["H", "2a", 0.3218, 0.6005, 0.0378], ["H", "2a", 0.457, 1.0083, 0.5279], ["H", "2a", 0.4591, 0.1498, 0.0951], ["H", "2a", 0.4754, 0.7609, 0.3879], ["N", "2a", 0.3969, 0.5659, 0.2196]], "relaxed_in": "r²SCAN+rVV10", "starting_structure": "a measured one from the Crystallography Open Database"}, "ground_state": {"method": "r²SCAN+rVV10", "program": "our DFT code", "energy_above_hull_meV_per_atom": 158, "magnetic_order": "none"}, "notes_on_the_results": {"notes": ["What a shell has below the lowest energy that is counted, as in the 2s bands of N, O and F, is left out, so its count can be short. That limit may run through a band here, so the marks and centres of H 1s may depend on it.", "The remaining notes are on the crystal's structure and ground state.", "Its volume ends 8% smaller than in the measured structure from which it began. The calculation leaves out thermal and zero-point expansion."]}, "run_times": {"this_property": ["Our DFT code, r²SCAN+rVV10 single point with density of states (74 atoms, 48 k-points, 280-point k-mesh for the density of states): 7.0 min on 16 vCPUs (Intel Xeon)."]}}